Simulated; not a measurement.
{"formula": "BaPdCuSn2", "space_group": "P4/nmm", "property": "optical response and colour of a metal", "method": {"name": "r²SCAN", "program": "dft", "known_error": "In our tests on 21 metals, its reflectance near 633 nm missed the measured one by 4 percentage points in the median, but by 19 to 28 in copper, TiN and AuAl₂, and in an earlier test by 38 in VN."}, "notes": ["The spectrum is that of independent particles, without local fields or spin–orbit coupling. The free electrons' damping isn't calculated, but taken as 0.1 eV. The transitions between bands are smeared by 0.1 eV, and their lifetimes, which would smooth peaks and dips, are left out.", "A reflectance is a flat surface's at normal incidence, and the colour is that of its mirror reflection in daylight. They and ε are means over polarisations. The film is free-standing and has that mean ε, and the sunlight is AM1.5G. The sphere is far smaller than the wavelength, and a value for a range is a mean over photon energy. The dip is the lowest clear local minimum from 390 to 750 nm, and its place is only rough.", "r²SCAN puts the filled d bands of Cu too high, so any transitions from them begin too low, in a true metal by some tenths of an eV.", "The lowest plasmon is taken as the first energy at which ε₁ rises through zero with an ε₂ under 2, or under 5 if that zero is sharp. The strongest peak of energy loss can lie far higher. Over 8 eV ε₁ often grazes zero, so the plasmon can be many eV wide, and another zero could have counted. Its energy hasn't been tested against measurement."], "structure": {"origin_choice": 2, "cell": {"a": 4.691, "c": 10.924}, "sites": [["Ba", "2c", 0.25, 0.25, 0.2423], ["Pd", "2c", 0.25, 0.25, 0.6287], ["Cu", "2a", 0.75, 0.25, 0], ["Sn", "2b", 0.75, 0.25, 0.5], ["Sn", "2c", 0.25, 0.25, 0.8824]], "relaxed_in": "r²SCAN", "starting_structure": "a calculated one from the Open Quantum Materials Database"}, "values": {"unscreened_plasma_energy_of_free_electrons_eV": 4.77, "least_unscreened_plasma_energy_over_polarisations_eV": 3.52, "polarisation_of_plasmon_and_onset": "across c", "lowest_plasmon_eV": 11.5, "interband_onset_eV": null, "reflectance_percent": {"450 nm": 29, "550 nm": 60, "633 nm": 66, "650 nm": 66}, "permittivity_at_633_nm": {"ε1": -9.2, "ε2": 12}, "dip_in_reflectance": {"wavelength_nm": 440, "reflectance_percent": 28}, "interband_ε2": {"0.5 eV": 47, "0.75 eV": 37, "1 eV": 30, "1.25 eV": 21, "1.5 eV": 18, "2 eV": 11, "3 eV": 6.7, "5 eV": 6.3}, "plasmonic_quality_−ε1/ε2_at_633_nm": 0.8, "colour_CIELAB": {"L*": 81, "a*": -2, "b*": 29, "C*": 29}, "sunlight_absorbed_by_an_opaque_piece_percent": 38, "daylight_through_a_10_nm_film_percent": 45, "width_of_hyperbolic_range_eV": 0.0, "absorption_of_a_small_sphere_in_water_um2_per_um3": {"400 to 700 nm": 30, "700 to 1350 nm": 5.8}, "mean_interband_ε2_from_800_to_2500_nm": 30}, "ground_state": {"method": "r²SCAN", "program": "dft", "energy_above_hull_meV_per_atom": 48, "magnetic_order": "none"}, "notes_on_the_results": {"notes": ["The free electrons' plasma energy is 4.77 eV (5.3 across c and 3.5 along c). The plasmon is given for light polarised across c, where the crystal conducts best. That polarisation's ε₁ first rises through zero at 2.78 eV, but with an ε₂ of 6.4 that is too damped to count as a plasmon. The lowest zero that is sharp, or has little loss, is the plasmon at 11.50 eV.", "Up to 8 eV, the mean ε₂ of the transitions between bands has a local peak of 9.1 at 3.8 eV. For light polarised across c, the ε₂ of the transitions between bands is already over 1 at 0.3 eV, the lowest energy that is looked at, so no onset is given. A clear window, in which it stays under 1 just above the plasmon, is looked for only where the plasmon lies under 5 eV.", "At 633 nm, depending on the polarisation, it reflects 64% across c and 68% along c, a contrast of 3 points by the unrounded values.", "Between 0.5 and 5 eV, a small sphere of it in water absorbs with its most prominent peak at 2.42 eV, where its cross-section for each volume is 46 μm² per μm³ and ε is −2.3 + 3.7i for the polarisation that absorbs most. By 5 eV that cross-section has risen further, to 75. The sphere's plasmon needs ε₁ near −3.5 and a small ε₂.", "From 3.82 eV to 4.39 eV, ε₁ is negative for one polarisation and positive for another, and that is the widest of several such stretches. But to count as hyperbolic it has to be larger in size than ε₂ in both, and no such range is 0.05 eV wide. Within that stretch it comes nearest at 4.30 eV, where ε is −0.85 + 7.9i across c and 1.0 + 9.3i along c."]}, "run_times": {"this_property": ["r²SCAN single point with independent-particle optics (10 atoms, 256 k-points, 128-point k-mesh for the optics, 166 bands, k·p interpolation between the k-points): 2.3 min on 4 vCPUs (AMD EPYC)."]}}